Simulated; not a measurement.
{"formula": "PdS2", "space_group": "Pbca", "property": "Seebeck coefficient against doping and temperature", "of": {"carriers": "electrons"}, "method": {"name": "Boltzmann equation at a constant relaxation time, on r²SCAN's bands with spin–orbit coupling and without rVV10", "program": "The DFT code and BoltzTraP2 26.3.1", "known_error": "In our tests on six undoped semimetals at 300 K, it had the wrong sign in four, and missed the measured coefficients by 9 to 177 μV/K. In our tests on 18 doped crystals with gaps under 1 eV in r²SCAN, it missed 76 measured coefficients by 24 μV/K in the median, and nine in ten by under 100."}, "notes": ["BoltzTraP2 interpolated the bands from 378 k-points that symmetry leaves distinct, and misses further points near the edges by about 3 meV.", "Each mass is that of one parabolic band with as many electrons and the same conductivity or Seebeck coefficient. Those are of the electrons alone, and count the undoped crystal's own among them.", "The values without an axis are for grains of all orientations side by side.", "While one sign of carrier conducts, the coefficient depends on how the relaxation time changes with energy, and not on its length. The second set of values has scattering in proportion to the density of states, which in doped crystals missed measurements by more, nearly always falling short, and sometimes had the wrong sign.", "Doping only moves the Fermi level in the static crystal's bands, which is crude at 10²¹ per cm³. Phonon drag and polarons are left out, and whether the crystal can be so doped or so heated isn't calculated."], "caution": "Some of these results are doubtful; see the notes after them.", "values": {"net_doping_per_cm3": [1e+18, 1e+19, 1e+20, 1e+21], "seebeck_coefficient_microvolt_per_K": {"300 K": [-68, -173, -174, -70], "600 K": [-35, -54, -172, -117], "900 K": [-22, -29, -94, -145]}, "seebeck_coefficient_with_scattering_by_density_of_states_microvolt_per_K": {"300 K": [58, -37, -107, -37], "600 K": [88, 79, -20, -66], "900 K": [95, 93, 63, -67]}, "seebeck_coefficient_by_axis_microvolt_per_K": {"a": {"300 K": [-223, -259, -168, -82], "600 K": [-174, -187, -234, -130], "900 K": [-150, -156, -200, -162]}, "b": {"300 K": [-253, -284, -184, -68], "600 K": [-202, -212, -236, -115], "900 K": [-172, -177, -206, -146]}, "c": {"300 K": [223, 154, -129, -20], "600 K": [200, 199, 140, -44], "900 K": [189, 190, 191, 0]}}, "conductivity_over_relaxation_time_1e18_per_ohm_m_s": {"300 K": [0.7, 0.84, 4.2, 32], "600 K": [3.6, 3.7, 5.0, 30], "900 K": [8.0, 8.0, 8.5, 28]}, "conductivity_over_relaxation_time_by_axis_1e18_per_ohm_m_s": {"a": {"300 K": [0.51, 0.74, 4.1, 33], "600 K": [2.5, 2.6, 4.5, 33], "900 K": [5.6, 5.7, 7.1, 31]}, "b": {"300 K": [0.8, 1.2, 7.3, 59], "600 K": [4.1, 4.3, 8.0, 55], "900 K": [8.8, 9.0, 11, 50]}, "c": {"300 K": [0.78, 0.59, 1.1, 4.6], "600 K": [4.3, 4.1, 2.5, 3.9], "900 K": [9.6, 9.3, 7.1, 4.1]}}, "undoped_seebeck_coefficient_microvolt_per_K": {"300 K": -52, "600 K": -33, "900 K": -22}, "undoped_seebeck_coefficient_with_scattering_by_density_of_states_microvolt_per_K": {"300 K": 68, "600 K": 89, "900 K": 95}, "undoped_seebeck_coefficient_by_axis_microvolt_per_K": {"a": {"300 K": -214, "600 K": -172, "900 K": -149}, "b": {"300 K": -244, "600 K": -200, "900 K": -171}, "c": {"300 K": 227, "600 K": 200, "900 K": 189}}, "undoped_conductivity_over_relaxation_time_1e18_per_ohm_m_s": {"300 K": 0.7, "600 K": 3.6, "900 K": 8.0}, "undoped_conductivity_over_relaxation_time_by_axis_1e18_per_ohm_m_s": {"a": {"300 K": 0.49, "600 K": 2.5, "900 K": 5.6}, "b": {"300 K": 0.78, "600 K": 4.1, "900 K": 8.8}, "c": {"300 K": 0.82, "600 K": 4.4, "900 K": 9.7}}, "undoped_carriers_of_each_sign_per_cm3": {"300 K": 8.1e+18, "600 K": 4.8e+19, "900 K": 1.2e+20}, "fermi_level_above_the_conduction_band_bottom_eV": {"300 K": [-0.05, -0.03, 0.03, 0.17], "600 K": [-0.07, -0.06, -0.02, 0.15], "900 K": [-0.09, -0.09, -0.05, 0.12]}, "conductivity_mass_in_electron_masses": {"300 K": [0.63, 0.63, 0.68, 0.88], "600 K": [0.78, 0.78, 0.8, 0.93], "900 K": [0.91, 0.91, 0.92, 1.0]}, "seebeck_mass_in_electron_masses": {"300 K": [1.6, 1.6, 1.7, 2.4], "600 K": [2.0, 2.0, 2.0, 2.2], "900 K": [2.1, 2.1, 2.1, 2.1]}, "highest_power_factor_over_relaxation_time_1e10_W_per_m_K2_s": {"300 K": 16, "600 K": 43, "900 K": 59}, "doping_at_that_power_factor_per_cm3": {"300 K": 8e+20, "600 K": 8e+20, "900 K": 1e+21}, "seebeck_coefficient_at_that_power_factor_microvolt_per_K": {"300 K": -81, "600 K": -131, "900 K": -145}, "with_a_coefficient_of_at_least_100_microvolt_per_K": {"highest_power_factor_over_relaxation_time_1e10_W_per_m_K2_s": {"300 K": 15}, "doping_at_that_power_factor_per_cm3": {"300 K": 4e+20}, "seebeck_coefficient_at_that_power_factor_microvolt_per_K": {"300 K": -101}}, "gap_of_these_bands_eV": 0.08}, "structure": {"cell": {"a": 5.479, "b": 5.562, "c": 7.512}, "sites": [["Pd", "4a", 0, 0, 0], ["S", "8c", 0.1049, 0.1104, 0.4175]], "relaxed_in": "r²SCAN+rVV10", "starting_structure": "a measured one from the Crystallography Open Database"}, "ground_state": {"method": "r²SCAN+rVV10", "program": "dft", "energy_above_hull_meV_per_atom": 0, "magnetic_order": "none"}, "notes_on_the_results": {"notes": ["The undoped crystal's own electrons and holes change the coefficient by 10 μV/K or more up to 10¹⁹ per cm³ at 300 K, up to 10²⁰ at 600 K and up to 10²⁰ at 900 K, and the second set's often at heavier doping and lower temperature too. Those values hang on the gap, and on giving electrons and holes the same relaxation time. r²SCAN usually makes a gap too narrow. HSE06 gives these bands a gap of 0.86 eV.", "The bands have a gap of 0.08 eV, against a gap of 0.08 eV without spin–orbit coupling. A narrow gap or an overlap can change much with the method, and these results with it.", "Within 0.3 eV of their bottom, the conduction bands have minima at a point near k = (0.42, 0.46, 0) (4 valleys) and at the zone-boundary point k = (0.5, 0.5, 0) (one valley, shared by 2 bands, 0.12 eV higher). Here k is in the reciprocal axes of the conventional cell. Valleys with a barrier of under 15 meV between them count as one.", "The undoped values hang on the gap, and the coefficient above all on the assumption that electrons and holes have the same relaxation time. At 300, 600 and 900 K the two sets disagree even in its sign, so the bands alone don't settle it.", "The highest power factor is sought among the dopings of 10¹⁷ to 10²¹ per cm³ that give the coefficient the carriers' own sign, and leave the Fermi level within 0.5 eV of the gap. At 900 K it is still rising at one of those limits. At 300 K its coefficient is under 100 μV/K in size, so the carriers' own conduction of heat would leave a poor thermoelectric.", "The remaining notes are on the crystal's structure and ground state.", "Learned potentials relaxed some other structures of this formula and put them higher, and DFT didn't calculate them, so one may still be lower.", "In r²SCAN+rVV10, a gap as narrow as this crystal's is often half the real one, or less."]}, "run_times": {"this_property": ["r²SCAN single point, 2 runs (12 atoms): 4 s (36 k-points) and 12 s (200 k-points) on 4 vCPUs (AMD EPYC).", "r²SCAN single point with band energies (12 atoms, 96 k-points, bands at 117 k-points): 8 s on 16 vCPUs (AMD EPYC).", "r²SCAN single point with band energies, 2 runs (12 atoms, 96 k-points, bands at 16 k-points): 8 to 14 s each on 4 vCPUs (AMD EPYC).", "r²SCAN+SOC single point with band energies, 4 runs (12 atoms, 90 k-points): from 32 s (bands at 39 k-points) to 2.2 min (bands at 155 k-points) on 16 vCPUs (AMD EPYC), summing to 5.2 min.", "BoltzTraP2, band interpolation and Boltzmann transport (12 atoms, 8 bands, 378 irreducible k-points): 17 s on 4 vCPUs (AMD EPYC).", "BoltzTraP2, band interpolation and search for valleys (12 atoms, 8 bands, 378 irreducible k-points): 13 s on 4 vCPUs (AMD EPYC).", "Together these used 90 vCPU-minutes."]}}